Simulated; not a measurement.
{"property": "how strain changes a point defect's energies", "host": "zinc-blende CdTe", "formula": "CdTe", "defect": "Cl on a site of Te paired with P on a site of Te", "symbol": "Cl_Te–P_Te", "method": "Plane-wave PAW DFT, in a supercell of 256 sites with one k-point away from Γ, Gaussian smearing of 0.01 eV and no symmetry, at 0 K and without vibrations, dispersion or spin–orbit coupling. Each charge starts from its own lowest site, structure and spin, which a search of many sites, rebonded shapes and random moves had found in r²SCAN and HSE06, without strain and with an older build. HSE06 relaxed the atoms to 0.005 eV/Å without strain, and to 0.01 at each strain of the series. DD-r²SCAN and r²SCAN each moved the atoms again, without strain. Each method has its own lattice and elastic constants, and its cutoff's middle is 390 eV in HSE06, 450 eV in DD-r²SCAN and 450 eV in r²SCAN. DD-r²SCAN is a dielectric-dependent global hybrid on r²SCAN, whose 13.3% of exact exchange is the inverse of r²SCAN's optical permittivity. Each relaxed cell was searched for lower electronic states. A strained one starts from the unstrained structure and magnetic order, so another form may come lower under strain. Dipoles come from the stress less the perfect supercell's, averaged over the defect's own symmetry.", "known_error": "Against measurements, and as a share of their mean size, HSE06 missed the volumes of 12 dopants in Si, Ge, GaAs and diamond by 20% on average, the pressure shifts of 16 levels in Si, Ge, GaAs and InP by 19%, and the traceless dipoles of 6 defects in Si and diamond by 26%, with every clear sign right. Most of those levels' shifts are largely the band's own. No other host was checked, and so no oxide or nitride.", "definitions": "Strain and stress are positive in tension. The conventional cell's a lies along x and its b in the plane of x and y, and tensors are listed as xx, yy, zz, yz, xz and xy. The elastic dipole is minus the formation energy's slope in the strain, with the atoms' chemical potentials fixed. The relaxation volume is that energy's slope in the pressure, where 1 Å³ is 6.24 meV/GPa. It's the crystal's change of volume at a fixed number of sites. An atom's listed neighbours are only its nearest, and may leave out bonds that are over about a tenth longer. Under biaxial strain the crystal is a film on the named plane with a free face, and under uniaxial stress a bar along the named direction with free sides, both by linear elasticity. Slopes are for the printed orientation under each equivalent plane or direction. The series takes at each sign the one that lowers the energy most, as if the defect could turn.", "notes": ["By the search it can also take the charge +2, at which it wasn't strained."], "host_crystal": {"space_group": "F-43m", "a_b_c_Å": {"HSE06": [6.564, 6.564, 6.564], "DD-r²SCAN": [6.542, 6.542, 6.542], "r²SCAN": [6.557, 6.557, 6.557]}, "volume_per_atom_Å3": {"HSE06": 35.35, "DD-r²SCAN": 34.99, "r²SCAN": 35.25}, "bulk_modulus_GPa": {"HSE06": 40, "DD-r²SCAN": 42, "r²SCAN": 40}, "elastic_constants_in_HSE06_GPa": {"C11": 52, "C12": 33, "C44": 20}, "band_gap_eV": {"HSE06": 1.5, "DD-r²SCAN": 1.83, "r²SCAN": 1.17}, "gap_under_pressure_meV_per_GPa": {"HSE06": 86.0, "DD-r²SCAN": 83.7, "r²SCAN": 79.7}}, "states": [{"charge": 0, "net_spin_μB": 0, "structure_in_HSE06": {"point_group_within_0.04_Å": "m", "in_words": "One P has 4 Cd at 2.47 to 2.53 Å, and lies on a site of Te, which in the perfect crystal has 4 neighbours at a mean 2.84 Å. One Cl has 3 Cd at 2.76 to 2.80 Å, and lies 0.37 Å from a site of Te, which in the perfect crystal has 4 neighbours at a mean 2.84 Å. The host's other largest moves are Cd by 0.67 Å, Cd by 0.31 Å and Cd by 0.31 Å.", "nearest_atoms_Å": ["P 1.77 -0.10 -1.77", "Cl -1.77 0.10 1.77", "Cd 0.55 -1.86 -0.55", "Cd 0.27 1.31 -3.22", "Cd 3.22 1.31 -0.27", "Cd 3.23 -1.55 -3.23", "Cd -3.24 -1.72 3.24", "Cd -3.24 1.59 -0.09", "Cd 0.09 1.59 3.24"]}, "Bader_charges_and_volumes_in_HSE06": "P -0.83 e and 32.2 Å³; Cl -0.70 e and 37.2 Å³; the perfect host's Cd +0.63 e and 24.9 Å³; the perfect host's Te -0.63 e and 45.7 Å³", "elastic_dipole_eV": {"HSE06": [-4.8, -5.1, -4.8, 0.9, -1.2, -0.9], "DD-r²SCAN": [-5.6, -5.9, -5.6, 0.8, -1.0, -0.8], "r²SCAN": [-5.7, -5.9, -5.7, 0.7, -1.0, -0.7]}, "relaxation_volume_Å3": {"HSE06": -19.9, "DD-r²SCAN": -21.9, "r²SCAN": -22.8}, "slopes_of_the_formation_energy": {"meV_per_%_of_biaxial_strain": {"(0 0 1), (1 0 0)": {"HSE06": 37, "DD-r²SCAN": 40, "r²SCAN": 39}, "(0 1 0)": {"HSE06": 30, "DD-r²SCAN": 34, "r²SCAN": 34}}, "meV_per_%_of_strain_under_uniaxial_stress": {"[1 1 0], [0 1 -1], [1 0 1]": {"HSE06": 27, "DD-r²SCAN": 28, "r²SCAN": 27}, "[1 -1 0], [0 1 1]": {"HSE06": 9, "DD-r²SCAN": 12, "r²SCAN": 13}, "[1 0 -1]": {"HSE06": 3, "DD-r²SCAN": 6, "r²SCAN": 7}}}}], "agreement_of_the_methods": "Each of the defect's volumes and slopes has 3 methods. Of the 5 that aren't close to zero, they agree on every sign, and their range is a median 12% of the largest size.", "series_in_HSE06": {"hydrostatic_pressure": {"volume_change_%": [-1.5, 0.0, 1.5], "pressure_GPa": [0.61, 0.0, -0.57], "band_gap_eV": [1.552, 1.501, 1.45], "charge_0": {"change_in_formation_energy_meV": [-79, 0, 69], "mean_distance_from_P_to_its_4_nearest_Cd_Å": [2.498, 2.508, 2.518], "mean_distance_from_Cl_to_its_3_nearest_Cd_Å": [2.773, 2.787, 2.804]}}, "biaxial_strain_on_(0 0 1)_unless_another_is_named": {"strain_%": [-2.0, -1.0, 0.0, 1.0, 2.0], "stress_GPa": [-0.88, -0.43, 0.0, 0.41, 0.79], "volume_change_per_unit_strain": 0.7, "band_gap_eV": [1.487, 1.497, 1.501, 1.427, 1.356], "charge_0": {"plane": ["(0 0 1)", "(0 0 1)", null, "(0 1 0)", "(0 1 0)"], "change_in_formation_energy_meV": [-84, -39, 0, 27, 49], "mean_distance_from_P_to_its_4_nearest_Cd_Å": [2.498, 2.503, 2.508, 2.512, 2.516], "mean_distance_from_Cl_to_its_3_nearest_Cd_Å": [2.774, 2.78, 2.787, 2.796, 2.805]}}, "uniaxial_stress_along_[1 1 0]_unless_another_is_named": {"strain_%": [-1.0, 0.0, 1.0], "stress_GPa": [-0.42, 0.0, 0.41], "volume_change_per_unit_strain": 0.35, "band_gap_eV": [1.472, 1.501, 1.464], "charge_0": {"direction": ["[1 1 0]", null, "[1 0 -1]"], "change_in_formation_energy_meV": [-28, 0, 1], "mean_distance_from_P_to_its_4_nearest_Cd_Å": [2.506, 2.508, 2.509], "mean_distance_from_Cl_to_its_3_nearest_Cd_Å": [2.779, 2.787, 2.787]}}}, "run_times": ["HSE06 relaxation and search for lower states of the perfect supercell, in the DFT code (256 atoms): 171 s on one H100.", "HSE06 relaxation and search for lower states, in the DFT code (256 atoms): 174 s on one H100.", "HSE06 relaxations and searches for lower states under strain of the perfect supercell, in the DFT code, 5 runs (256 atoms): 313 to 651 s each on one H100.", "HSE06 relaxations and searches for lower states under strain, in the DFT code (256 atoms): 1,349 s on one H100.", "DD-r²SCAN relaxation and search for lower states of the perfect supercell, in the DFT code (256 atoms): 246 s on one H100.", "DD-r²SCAN relaxation and search for lower states, in the DFT code (256 atoms): 283 s on one H100.", "r²SCAN relaxation and search for lower states of the perfect supercell, in the DFT code (256 atoms): 874 s on 32 vCPUs (Intel Xeon).", "r²SCAN relaxation and search for lower states, in the DFT code (256 atoms): 919 s on 32 vCPUs (AMD EPYC 9755)."]}